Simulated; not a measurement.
{"formula": "C8H8Cl2CoN4", "space_group": "I4_122", "property": "infrared spectrum", "method": {"name": "r²SCAN+rVV10, from the harmonic vibrations at Γ and the Born charges, with those charges from Berry phases, and with the electronic permittivity in HSE06", "program": "dft", "known_error": "In our tests of r²SCAN on 200 measured infrared and Raman lines of 41 crystals, half of the frequencies were within 1.6% and nine in ten within 7%, soft ones worst, but no intensity was compared with a measurement; none of those tests was on a magnet."}, "notes": ["In our tests HSE06's electronic permittivity was 5% below the measured one in MnO, and 7 to 25% below PBEsol+U's in four oxides.", "By symmetry, the optical modes are 14A1 + 16B1 + 18B2, seen in Raman spectra alone; 19A2, seen in infrared spectra alone; and 34E, seen in both Raman and infrared spectra.", "Only a few kinds of bond are examined in naming a mode's motion, so it may also stretch others.", "The lines are at their harmonic, transverse frequencies. Stability away from Γ wasn't calculated. Intensities are areas, averaged over directions and for a mole of the formula as it's written. A relative one has the largest as 100, and is null where symmetry forbids the line. Brackets give the direction of the field that is absorbed. Only the main shares of the kinetic energy are given.", "Harmonic stretches of bonds to H lie several per cent above the real ones.", "The remaining notes are on the crystal's structure and ground state.", "Without a U, the gap in r²SCAN+rVV10 of a compound with moments on an open d shell can be several times too narrow.", "r²SCAN+rVV10 can choose the wrong magnetic order, or give one to a crystal that really has none."], "caution": "Some of these results are doubtful; see the notes after them.", "structure": {"cell": {"a": 7.295, "c": 19.669}, "sites": [["Co", "4a", 0, 0, 0], ["C", "8f", 0.0616, 0.25, 0.125], ["C", "8f", 0.4284, 0.25, 0.125], ["C", "16g", 0.1646, 0.1704, 0.3242], ["N", "16g", 0.146, 0.1598, 0.075], ["H", "8f", 0.5764, 0.25, 0.125], ["H", "8f", 0.9134, 0.25, 0.125], ["H", "16g", 0.0971, 0.1044, 0.2818], ["Cl", "8e", 0.233, 0.767, 0]], "relaxed_in": "r²SCAN+rVV10", "starting_structure": "a measured one from the Crystallography Open Database"}, "values": {"infrared_active_lines": 53, "strongest_line_cm-1": 1421, "its_intensity_km_per_mol": 460, "total_intensity_km_per_mol": 1947, "highest_polar_longitudinal_frequency_cm-1": 3224, "lines": [{"frequency_cm-1": 51, "symmetry": "E (⊥ c)", "relative_intensity": 0, "raman_active": true, "kinetic_energy": "C 61%", "motion": "turns C₄H₄N₂ groups"}, {"frequency_cm-1": 64, "symmetry": "E (⊥ c)", "relative_intensity": 0, "raman_active": true, "kinetic_energy": "C 41%, N 23%, Cl 22%"}, {"frequency_cm-1": 95, "symmetry": "A2 (∥ c)", "relative_intensity": 1, "raman_active": false, "kinetic_energy": "C 78%"}, {"frequency_cm-1": 98, "symmetry": "B1", "relative_intensity": null, "raman_active": true, "kinetic_energy": "Cl 66%, C 15%"}, {"frequency_cm-1": 102, "symmetry": "B2", "relative_intensity": null, "raman_active": true, "kinetic_energy": "C 82%, H 16%", "motion": "turns C₄H₄N₂ groups"}, {"frequency_cm-1": 102, "symmetry": "E (⊥ c)", "relative_intensity": 0, "raman_active": true, "kinetic_energy": "Cl 40%, C 28%, N 19%"}, {"frequency_cm-1": 103, "symmetry": "A2 (∥ c)", "relative_intensity": 0, "raman_active": false, "kinetic_energy": "Cl 61%, C 18%, N 17%"}, {"frequency_cm-1": 132, "symmetry": "B1", "relative_intensity": null, "raman_active": true, "kinetic_energy": "Cl 86%"}, {"frequency_cm-1": 138, "symmetry": "E (⊥ c)", "relative_intensity": 0, "raman_active": true, "kinetic_energy": "Cl 36%, C 34%, N 17%"}, {"frequency_cm-1": 147, "symmetry": "B2", "relative_intensity": null, "raman_active": true, "kinetic_energy": "C 50%, N 40%", "motion": "shifts C₄H₄N₂ groups"}, {"frequency_cm-1": 148, "symmetry": "A1", "relative_intensity": null, "raman_active": true, "kinetic_energy": "C 48%, N 26%, Cl 21%", "motion": "shifts C₄H₄N₂ groups"}, {"frequency_cm-1": 149, "symmetry": "A2 (∥ c)", "relative_intensity": 16, "raman_active": false, "kinetic_energy": "Cl 68%, Co 19%"}, {"frequency_cm-1": 157, "symmetry": "E (⊥ c)", "relative_intensity": 15, "raman_active": true, "kinetic_energy": "Cl 65%, C 18%"}, {"frequency_cm-1": 165, "symmetry": "B1", "relative_intensity": null, "raman_active": true, "kinetic_energy": "C 39%, N 27%, Co 22%"}, {"frequency_cm-1": 169, "symmetry": "A2 (∥ c)", "relative_intensity": 1, "raman_active": false, "kinetic_energy": "Cl 34%, C 27%, N 23%"}, {"frequency_cm-1": 170, "symmetry": "B2", "relative_intensity": null, "raman_active": true, "kinetic_energy": "C 48%, Cl 28%, N 18%", "motion": "shifts C₄H₄N₂ groups"}, {"frequency_cm-1": 172, "symmetry": "E (⊥ c)", "relative_intensity": 0, "raman_active": true, "kinetic_energy": "C 38%, N 25%, Co 21%"}, {"frequency_cm-1": 178, "symmetry": "B1", "relative_intensity": null, "raman_active": true, "kinetic_energy": "Cl 33%, Co 28%, C 23%"}, {"frequency_cm-1": 183, "symmetry": "E (⊥ c)", "relative_intensity": 0, "raman_active": true, "kinetic_energy": "C 44%, Cl 26%, N 22%"}, {"frequency_cm-1": 199, "symmetry": "A2 (∥ c)", "relative_intensity": 0, "raman_active": false, "kinetic_energy": "C 51%, Co 25%"}, {"frequency_cm-1": 208, "symmetry": "A1", "relative_intensity": null, "raman_active": true, "kinetic_energy": "C 46%, N 32%", "motion": "turns C₄H₄N₂ groups"}, {"frequency_cm-1": 214, "symmetry": "B2", "relative_intensity": null, "raman_active": true, "kinetic_energy": "Cl 65%, C 26%"}, {"frequency_cm-1": 215, "symmetry": "B1", "relative_intensity": null, "raman_active": true, "kinetic_energy": "Co 38%, C 29%, N 16%"}, {"frequency_cm-1": 217, "symmetry": "A1", "relative_intensity": null, "raman_active": true, "kinetic_energy": "Cl 69%, C 18%"}, {"frequency_cm-1": 227, "symmetry": "E (⊥ c)", "relative_intensity": 10, "raman_active": true, "kinetic_energy": "Cl 43%, C 21%, N 18%"}, {"frequency_cm-1": 238, "symmetry": "E (⊥ c)", "relative_intensity": 29, "raman_active": true, "kinetic_energy": "Co 70%"}, {"frequency_cm-1": 254, "symmetry": "A2 (∥ c)", "relative_intensity": 4, "raman_active": false, "kinetic_energy": "C 34%, N 34%, Co 23%", "motion": "turns C₄H₄N₂ groups"}, {"frequency_cm-1": 259, "symmetry": "B2", "relative_intensity": null, "raman_active": true, "kinetic_energy": "N 44%, C 42%", "motion": "turns C₄H₄N₂ groups"}, {"frequency_cm-1": 265, "symmetry": "E (⊥ c)", "relative_intensity": 7, "raman_active": true, "kinetic_energy": "Co 38%, C 29%, N 20%"}, {"frequency_cm-1": 367, "symmetry": "E (⊥ c)", "relative_intensity": 0, "raman_active": true, "kinetic_energy": "C 55%, H 31%", "motion": "bends C₄H₄N₂ groups"}, {"frequency_cm-1": 382, "symmetry": "A2 (∥ c)", "relative_intensity": 2, "raman_active": false, "kinetic_energy": "C 55%, H 30%", "motion": "bends C₄H₄N₂ groups"}, {"frequency_cm-1": 387, "symmetry": "B2", "relative_intensity": null, "raman_active": true, "kinetic_energy": "C 55%, H 30%", "motion": "bends C₄H₄N₂ groups"}, {"frequency_cm-1": 446, "symmetry": "E (⊥ c)", "relative_intensity": 0, "raman_active": true, "kinetic_energy": "N 64%, C 21%", "motion": "bends C₄H₄N₂ groups"}, {"frequency_cm-1": 460, "symmetry": "A1", "relative_intensity": null, "raman_active": true, "kinetic_energy": "N 63%, C 23%", "motion": "bends C₄H₄N₂ groups"}, {"frequency_cm-1": 461, "symmetry": "B1", "relative_intensity": null, "raman_active": true, "kinetic_energy": "N 63%, C 23%", "motion": "bends C₄H₄N₂ groups"}, {"frequency_cm-1": 660, "symmetry": "E (⊥ c)", "relative_intensity": 3, "raman_active": true, "kinetic_energy": "N 50%, C 44%", "motion": "bends C₄H₄N₂ groups"}, {"frequency_cm-1": 665, "symmetry": "A2 (∥ c)", "relative_intensity": 5, "raman_active": false, "kinetic_energy": "N 50%, C 44%", "motion": "bends C₄H₄N₂ groups"}, {"frequency_cm-1": 668, "symmetry": "B2", "relative_intensity": null, "raman_active": true, "kinetic_energy": "N 50%, C 44%", "motion": "bends C₄H₄N₂ groups"}, {"frequency_cm-1": 697, "symmetry": "E (⊥ c)", "relative_intensity": 0, "raman_active": true, "kinetic_energy": "C 70%, N 24%", "motion": "bends C₄H₄N₂ groups"}, {"frequency_cm-1": 698, "symmetry": "B1", "relative_intensity": null, "raman_active": true, "kinetic_energy": "C 70%, N 24%", "motion": "bends C₄H₄N₂ groups"}, {"frequency_cm-1": 701, "symmetry": "A1", "relative_intensity": null, "raman_active": true, "kinetic_energy": "C 71%, N 23%", "motion": "bends C₄H₄N₂ groups"}, {"frequency_cm-1": 719, "symmetry": "E (⊥ c)", "relative_intensity": 20, "raman_active": true, "kinetic_energy": "H 52%, C 26%, N 22%", "motion": "bends C₄H₄N₂ groups"}, {"frequency_cm-1": 730, "symmetry": "A2 (∥ c)", "relative_intensity": 18, "raman_active": false, "kinetic_energy": "H 49%, C 28%, N 23%", "motion": "bends C₄H₄N₂ groups"}, {"frequency_cm-1": 733, "symmetry": "B2", "relative_intensity": null, "raman_active": true, "kinetic_energy": "H 49%, C 28%, N 23%", "motion": "bends C₄H₄N₂ groups"}, {"frequency_cm-1": 830, "symmetry": "E (⊥ c)", "relative_intensity": 5, "raman_active": true, "kinetic_energy": "H 59%, C 26%", "motion": "bends C₄H₄N₂ groups"}, {"frequency_cm-1": 833, "symmetry": "B2", "relative_intensity": null, "raman_active": true, "kinetic_energy": "H 62%, C 24%", "motion": "bends C₄H₄N₂ groups"}, {"frequency_cm-1": 833, "symmetry": "A2 (∥ c)", "relative_intensity": 6, "raman_active": false, "kinetic_energy": "H 62%, C 24%", "motion": "bends C₄H₄N₂ groups"}, {"frequency_cm-1": 965, "symmetry": "A2 (∥ c)", "relative_intensity": 2, "raman_active": false, "kinetic_energy": "H 67%, C 30%", "motion": "bends C₄H₄N₂ groups"}, {"frequency_cm-1": 965, "symmetry": "E (⊥ c)", "relative_intensity": 0, "raman_active": true, "kinetic_energy": "H 67%, C 30%", "motion": "bends C₄H₄N₂ groups"}, {"frequency_cm-1": 965, "symmetry": "B2", "relative_intensity": null, "raman_active": true, "kinetic_energy": "H 67%, C 30%", "motion": "bends C₄H₄N₂ groups"}, {"frequency_cm-1": 995, "symmetry": "E (⊥ c)", "relative_intensity": 2, "raman_active": true, "kinetic_energy": "H 70%, C 28%", "motion": "bends C₄H₄N₂ groups"}, {"frequency_cm-1": 1003, "symmetry": "A1", "relative_intensity": null, "raman_active": true, "kinetic_energy": "H 71%, C 26%", "motion": "bends C₄H₄N₂ groups"}, {"frequency_cm-1": 1004, "symmetry": "B1", "relative_intensity": null, "raman_active": true, "kinetic_energy": "H 70%, C 26%", "motion": "bends C₄H₄N₂ groups"}, {"frequency_cm-1": 1016, "symmetry": "E (⊥ c)", "relative_intensity": 2, "raman_active": true, "kinetic_energy": "H 66%, C 33%", "motion": "bends C₄H₄N₂ groups"}, {"frequency_cm-1": 1023, "symmetry": "A2 (∥ c)", "relative_intensity": 4, "raman_active": false, "kinetic_energy": "H 67%, C 31%", "motion": "bends C₄H₄N₂ groups"}, {"frequency_cm-1": 1024, "symmetry": "B2", "relative_intensity": null, "raman_active": true, "kinetic_energy": "H 67%, C 31%", "motion": "bends C₄H₄N₂ groups"}, {"frequency_cm-1": 1038, "symmetry": "E (⊥ c)", "relative_intensity": 4, "raman_active": true, "kinetic_energy": "N 64%, C 32%", "motion": "stretches Co–N"}, {"frequency_cm-1": 1039, "symmetry": "B1", "relative_intensity": null, "raman_active": true, "kinetic_energy": "N 64%, C 32%", "motion": "stretches Co–N"}, {"frequency_cm-1": 1045, "symmetry": "A1", "relative_intensity": null, "raman_active": true, "kinetic_energy": "N 63%, C 32%", "motion": "stretches Co–N"}, {"frequency_cm-1": 1087, "symmetry": "E (⊥ c)", "relative_intensity": 0, "raman_active": true, "kinetic_energy": "C 72%, H 20%", "motion": "bends C₄H₄N₂ groups"}, {"frequency_cm-1": 1087, "symmetry": "A1", "relative_intensity": null, "raman_active": true, "kinetic_energy": "C 72%, H 19%", "motion": "bends C₄H₄N₂ groups"}, {"frequency_cm-1": 1092, "symmetry": "B1", "relative_intensity": null, "raman_active": true, "kinetic_energy": "C 74%, H 18%", "motion": "bends C₄H₄N₂ groups"}, {"frequency_cm-1": 1092, "symmetry": "E (⊥ c)", "relative_intensity": 5, "raman_active": true, "kinetic_energy": "H 61%, C 22%, N 17%", "motion": "bends C₄H₄N₂ groups"}, {"frequency_cm-1": 1092, "symmetry": "A2 (∥ c)", "relative_intensity": 13, "raman_active": false, "kinetic_energy": "H 67%, C 17%, N 16%", "motion": "bends C₄H₄N₂ groups"}, {"frequency_cm-1": 1096, "symmetry": "B2", "relative_intensity": null, "raman_active": true, "kinetic_energy": "H 66%, C 17%, N 17%", "motion": "bends C₄H₄N₂ groups"}, {"frequency_cm-1": 1156, "symmetry": "E (⊥ c)", "relative_intensity": 5, "raman_active": true, "kinetic_energy": "C 52%, H 45%", "motion": "bends C₄H₄N₂ groups"}, {"frequency_cm-1": 1164, "symmetry": "B1", "relative_intensity": null, "raman_active": true, "kinetic_energy": "C 54%, H 42%", "motion": "bends C₄H₄N₂ groups"}, {"frequency_cm-1": 1168, "symmetry": "A1", "relative_intensity": null, "raman_active": true, "kinetic_energy": "C 54%, H 42%", "motion": "bends C₄H₄N₂ groups"}, {"frequency_cm-1": 1211, "symmetry": "E (⊥ c)", "relative_intensity": 4, "raman_active": true, "kinetic_energy": "H 73%, C 23%", "motion": "bends C₄H₄N₂ groups"}, {"frequency_cm-1": 1224, "symmetry": "A2 (∥ c)", "relative_intensity": 19, "raman_active": false, "kinetic_energy": "H 69%, C 26%", "motion": "bends C₄H₄N₂ groups"}, {"frequency_cm-1": 1227, "symmetry": "B2", "relative_intensity": null, "raman_active": true, "kinetic_energy": "H 68%, C 26%", "motion": "bends C₄H₄N₂ groups"}, {"frequency_cm-1": 1280, "symmetry": "E (⊥ c)", "relative_intensity": 0, "raman_active": true, "kinetic_energy": "C 59%, N 38%", "motion": "stretches C–N antisymmetrically"}, {"frequency_cm-1": 1283, "symmetry": "A2 (∥ c)", "relative_intensity": 1, "raman_active": false, "kinetic_energy": "C 59%, N 38%", "motion": "stretches C–N antisymmetrically"}, {"frequency_cm-1": 1287, "symmetry": "B2", "relative_intensity": null, "raman_active": true, "kinetic_energy": "C 58%, N 37%", "motion": "stretches C–N antisymmetrically"}, {"frequency_cm-1": 1367, "symmetry": "E (⊥ c)", "relative_intensity": 0, "raman_active": true, "kinetic_energy": "H 86%", "motion": "bends C₄H₄N₂ groups"}, {"frequency_cm-1": 1371, "symmetry": "A2 (∥ c)", "relative_intensity": 0, "raman_active": false, "kinetic_energy": "H 86%", "motion": "bends C₄H₄N₂ groups"}, {"frequency_cm-1": 1371, "symmetry": "B2", "relative_intensity": null, "raman_active": true, "kinetic_energy": "H 86%", "motion": "bends C₄H₄N₂ groups"}, {"frequency_cm-1": 1421, "symmetry": "E (⊥ c)", "relative_intensity": 100, "raman_active": true, "kinetic_energy": "N 48%, H 34%, C 18%", "motion": "stretches C–N"}, {"frequency_cm-1": 1430, "symmetry": "B1", "relative_intensity": null, "raman_active": true, "kinetic_energy": "N 46%, H 37%, C 17%"}, {"frequency_cm-1": 1432, "symmetry": "A1", "relative_intensity": null, "raman_active": true, "kinetic_energy": "N 46%, H 36%, C 17%"}, {"frequency_cm-1": 1483, "symmetry": "A2 (∥ c)", "relative_intensity": 24, "raman_active": false, "kinetic_energy": "H 46%, C 44%"}, {"frequency_cm-1": 1484, "symmetry": "E (⊥ c)", "relative_intensity": 6, "raman_active": true, "kinetic_energy": "H 47%, C 44%"}, {"frequency_cm-1": 1486, "symmetry": "B2", "relative_intensity": null, "raman_active": true, "kinetic_energy": "H 47%, C 43%"}, {"frequency_cm-1": 1593, "symmetry": "A1", "relative_intensity": null, "raman_active": true, "kinetic_energy": "C 67%, N 19%", "motion": "stretches C–N"}, {"frequency_cm-1": 1593, "symmetry": "E (⊥ c)", "relative_intensity": 7, "raman_active": true, "kinetic_energy": "C 67%, N 18%", "motion": "stretches C–N"}, {"frequency_cm-1": 1596, "symmetry": "B1", "relative_intensity": null, "raman_active": true, "kinetic_energy": "C 67%, N 19%", "motion": "stretches C–N"}, {"frequency_cm-1": 1616, "symmetry": "E (⊥ c)", "relative_intensity": 23, "raman_active": true, "kinetic_energy": "C 77%"}, {"frequency_cm-1": 1620, "symmetry": "A2 (∥ c)", "relative_intensity": 46, "raman_active": false, "kinetic_energy": "C 77%"}, {"frequency_cm-1": 1625, "symmetry": "B2", "relative_intensity": null, "raman_active": true, "kinetic_energy": "C 77%"}, {"frequency_cm-1": 3201, "symmetry": "E (⊥ c)", "relative_intensity": 2, "raman_active": true, "kinetic_energy": "H 92%", "motion": "stretches C–H"}, {"frequency_cm-1": 3203, "symmetry": "E (⊥ c)", "relative_intensity": 0, "raman_active": true, "kinetic_energy": "H 92%", "motion": "stretches C–H"}, {"frequency_cm-1": 3209, "symmetry": "E (⊥ c)", "relative_intensity": 4, "raman_active": true, "kinetic_energy": "H 91%", "motion": "stretches C–H"}, {"frequency_cm-1": 3209, "symmetry": "B1", "relative_intensity": null, "raman_active": true, "kinetic_energy": "H 92%", "motion": "stretches C–H"}, {"frequency_cm-1": 3210, "symmetry": "A1", "relative_intensity": null, "raman_active": true, "kinetic_energy": "H 91%", "motion": "stretches C–H"}, {"frequency_cm-1": 3210, "symmetry": "B1", "relative_intensity": null, "raman_active": true, "kinetic_energy": "H 92%", "motion": "stretches C–H"}, {"frequency_cm-1": 3211, "symmetry": "A1", "relative_intensity": null, "raman_active": true, "kinetic_energy": "H 92%", "motion": "stretches C–H"}, {"frequency_cm-1": 3213, "symmetry": "A2 (∥ c)", "relative_intensity": 0, "raman_active": false, "kinetic_energy": "H 92%", "motion": "stretches C–H"}, {"frequency_cm-1": 3214, "symmetry": "B2", "relative_intensity": null, "raman_active": true, "kinetic_energy": "H 92%", "motion": "stretches C–H"}, {"frequency_cm-1": 3224, "symmetry": "E (⊥ c)", "relative_intensity": 2, "raman_active": true, "kinetic_energy": "H 91%", "motion": "stretches C–H"}, {"frequency_cm-1": 3225, "symmetry": "A1", "relative_intensity": null, "raman_active": true, "kinetic_energy": "H 91%", "motion": "stretches C–H"}, {"frequency_cm-1": 3225, "symmetry": "B1", "relative_intensity": null, "raman_active": true, "kinetic_energy": "H 91%", "motion": "stretches C–H"}]}, "ground_state": {"method": "r²SCAN+rVV10", "program": "dft", "energy_above_hull_meV_per_atom": 223, "magnetic_order": "antiferromagnetic"}, "notes_on_the_results": {"notes": ["The Born charges, as means over directions and each element's atoms, are 1.73 for Co, 0.20 for C, −0.59 for N, 0.16 for H and −1.14 for Cl. A line's dipole needn't follow from the mean Born charges, since their principal values run from 1.42 to 2.17 for Co, from −0.87 to 0.59 for C, from −0.87 to −0.25 for N and from −1.46 to −0.89 for Cl.", "The lowest vibration at Γ, at 51 cm⁻¹, is too near zero to tell whether the crystal would distort."]}, "run_times": {"this_property": ["r²SCAN+rVV10 finite-difference Γ-point phonons with their ground state (46 atoms, 32 k-points, spin-polarised): 63 min on 16 vCPUs (Intel Xeon).", "r²SCAN+rVV10 single point with Berry-phase polarisation, 37 runs (46 atoms, 4×4×4 k-mesh, spin-polarised): 36 s to 2.4 min each on 16 vCPUs, summing to 58 min.", "HSE06 single point (46 atoms, 9 k-points, spin-polarised): 83 s on 16 vCPUs (Intel Xeon).", "HSE06 DFPT permittivity and Born charges with their ground state (46 atoms, 9 k-points, further k-points of its own for the field's response, spin-polarised): 11 min on 32 vCPUs (Intel Xeon).", "Together these used 38 vCPU-hours."]}}